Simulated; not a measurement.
{"formula": "CeNi9Si4", "space_group": "I4/mcm", "property": "Bader charges", "method": {"name": "r²SCAN, with Bader's analysis of the density", "program": "our DFT code", "known_error": "In our tests on over 100 crystals, our DFT code's and VASP's mean charges of an element differed by 0.01 e in the median, and by about 0.3 e at most, in perchlorates, where our DFT code's match a calculation with all the electrons."}, "notes": ["Sites are numbered by element in the order of the structure's list, and are given only where an element's atoms differ by 0.05 e or more.", "A Bader charge is not an oxidation state: in a salt it's usually smaller, and in an alloy it also counts how the atoms share the space.", "Our own script averages the atoms' charges, and gives any maximum of the density on a bond between two like atoms of a non-metal or metalloid to those atoms.", "Electrons between the atoms, as in an electride, count as an atom's unless the density has a maximum there.", "The remaining notes are on the crystal's structure and ground state.", "r²SCAN leaves the 4f electron of trivalent Ce at the Fermi level, which can make an insulator a metal. A partly filled 4f shell has several states in r²SCAN, and a calculation can end in one that is up to 0.1 eV per atom above the lowest.", "r²SCAN can give a metal moments that are too large, or that the real one lacks, and can choose the wrong order."], "caution": "The crystal's structure or ground state is in some doubt; see the notes after the results.", "structure": {"cell": {"a": 7.768, "c": 11.304}, "sites": [["Ce", "4a", 0, 0, 0.25], ["Ni", "4d", 0, 0.5, 0], ["Ni", "16k", 0.0686, 0.2044, 0], ["Ni", "16l", 0.1304, 0.6304, 0.315], ["Si", "16l", 0.1709, 0.6709, 0.1169]], "relaxed_in": "r²SCAN", "starting_structure": "a measured one from the Crystallography Open Database"}, "values": {"mean_charges_e": {"Ce": 1.63, "Ni": -0.32, "Si": 0.31}, "charges_of_unlike_sites_e": {"Ni1": -0.51, "Ni2": -0.27, "Ni3": -0.32}, "mean_basin_volumes_Å3": {"Ce": 18.6, "Ni": 11.6, "Si": 11.8}}, "ground_state": {"method": "r²SCAN", "program": "our DFT code", "energy_above_hull_meV_per_atom": 0, "magnetic_order": "antiferromagnetic", "kind_of_order_is_decided_in_this_method": false}, "notes_on_the_results": {"notes": ["The remaining notes are on the crystal's structure and ground state.", "The magnetic order is undecided, since the lowest states are too close to rank with confidence."]}, "run_times": {"this_property": ["Our DFT code, r²SCAN single point with Bader charges (56 atoms, 150 k-points, spin-polarised): 20 min on 16 vCPUs (AMD EPYC)."]}}